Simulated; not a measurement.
{"formula": "Sc5Mg2Rh2Au", "space_group": "P4/mbm", "property": "relaxed structure and formation energy", "method": {"name": "r²SCAN", "program": "dft", "known_error": "On alloys and other crystals with few anions or none in our tests, it missed measured formation enthalpies by 0.05 eV per atom and volumes by 1.5% on average. Its competing phases and elements may have used any of our builds. Put on one zero, their energies agreed within 0.13 meV per atom in nine of ten, but about one magnetic run in fifty ended in another state."}, "notes": ["A learned potential took the relaxation's first steps, and DFT finished it. No distortion of lower symmetry was looked for, except any that an order of spins or orbitals brings, so the crystal may be unstable against one.", "The values with spin–orbit coupling rest on a further run, with no atom moved. All the others leave it out.", "The hull is built from a list of measured and predicted phases of these elements, in the same method. Most of those were relaxed by a learned potential and then loosely by DFT, which in a few left the potential's cell as it was.", "In our tests the cohesive energies of 22 transition metals missed by 0.4 eV per atom on average, and a compound carries its elements' errors in proportion.", "The states at the Fermi level are averaged over about 0.1 eV.", "A label such as Sc1 counts that element's sites, in the structure's order.", "The formation energy is relative to hcp Sc (ferromagnetic in r²SCAN, unlike the real metal; the moments lower that metal by about 40 meV per Sc atom), hcp Mg, fcc Rh and fcc Au.", "Our list of phases has no other structure of this formula, so none was compared."], "structure": {"cell": {"a": 11.07, "c": 3.413}, "sites": [["Sc", "2c", 0, 0.5, 0.5], ["Sc", "8j", 0.0709, 0.2015, 0.5], ["Mg", "4g", 0.175, 0.675, 0], ["Rh", "4g", 0.3691, 0.8691, 0], ["Au", "2a", 0, 0, 0]], "relaxed_in": "r²SCAN", "before_relaxation": {"source": "a calculated one from the Alexandria database", "space_group": "P4/mbm", "cell": {"a": 11.001, "c": 3.491}, "sites": [["Sc", "2c", 0, 0.5, 0.5], ["Sc", "8j", 0.0718, 0.2011, 0.5], ["Mg", "4g", 0.1742, 0.6742, 0], ["Rh", "4g", 0.3699, 0.8699, 0], ["Au", "2a", 0, 0, 0]]}}, "values": {"formation_energy_eV_per_atom": -0.593, "energy_above_hull_meV_per_atom": 62, "cohesive_energy_eV_per_atom": 4.38, "band_gap_eV": 0.0, "states_at_fermi_level_per_eV_per_atom": 0.89, "unenhanced_sommerfeld_coefficient_mJ_per_K2_per_mol_of_atoms": 2.09, "density_g_per_cm3": 5.37, "volume_Å3_per_atom": 20.91, "magnetic_order": "none", "formation_energy_with_spin_orbit_eV_per_atom": -0.6, "band_gap_with_spin_orbit_eV": 0.0, "states_at_fermi_level_with_spin_orbit_per_eV_per_atom": 0.88, "dimensions_of_bonding": 3, "is_polar": false, "nearest_neighbours_Å": {"Sc–Rh": 2.61, "Sc–Au": 2.92, "Mg–Rh": 3.04}, "neighbours": {"Sc1": "4 Rh at 2.67 Å, 4 Mg at 3.23 Å and 6 Sc (4 at 3.40 and 2 at 3.41 Å)", "Sc2": "2 Rh at 2.61 Å (82° apart), 2 Au at 2.92 Å, 4 Mg (2 at 3.30 and 2 at 3.49 Å) and 5 Sc (2 at 3.34, 1 at 3.40 and 2 at 3.41 Å)", "Mg": "3 Rh (1 at 3.04 and 2 at 3.42 Å), 10 Sc (2 at 3.23, 4 at 3.30 and 4 at 3.49 Å) and 2 Mg at 3.41 Å", "Rh": "6 Sc (4 at 2.61 and 2 at 2.67 Å), 3 Mg (1 at 3.04 and 2 at 3.42 Å) and 2 Rh at 3.41 Å", "Au": "8 Sc at 2.92 Å [cube]"}, "shortest_distances_of_other_pairs_Å": {"Au–Au": 3.41}, "lowest_mixture_of_other_formulas": [{"formula": "ScRh", "space_group": "Pm-3m", "share_of_atoms": 0.362, "formation_energy_eV_per_atom": -1.075, "structure_is_from": "the Materials Project"}, {"formula": "Sc2Au", "space_group": "Pnma", "share_of_atoms": 0.3, "formation_energy_eV_per_atom": -0.715, "structure_is_from": "the Materials Project"}, {"formula": "ScMg3", "space_group": "P6_3/mmc", "share_of_atoms": 0.267, "formation_energy_eV_per_atom": -0.033, "structure_is_from": "the Materials Project"}, {"formula": "Sc11Rh4", "space_group": "Fm-3m", "share_of_atoms": 0.071, "formation_energy_eV_per_atom": -0.601, "structure_is_by_analogy": true}], "energy_above_that_mixture_meV_per_atom": 62}, "notes_on_the_results": {"notes": ["No lower state came from starting with parallel or opposed spins."]}, "run_times": {"relaxation_and_ground_state": ["The learned potential PET-MAD, first guess at the structure, which DFT may not use (20 atoms): 12 s on 4 vCPUs (Intel Xeon).", "r²SCAN single point, 2 runs (20 atoms): 17 s (108 k-points, light settings) and 31 s (20 k-points, spin-polarised) on 4 vCPUs (Intel Xeon).", "r²SCAN single point, 17 runs: from 8 s (20 atoms, 108 k-points, spin-polarised, light settings) to 58 s (40 atoms, 54 k-points, spin-polarised, light settings) on 16 vCPUs, summing to 6.9 min.", "r²SCAN relaxation, 2 runs (20 atoms, 6 steps): 27 s (108 k-points) and 56 s (256 k-points) on 16 vCPUs.", "r²SCAN single point with band energies (20 atoms, 108 k-points, bands at 84 k-points): 23 s on 16 vCPUs (Intel Xeon).", "r²SCAN single point with density of states (20 atoms, 81 k-points, 648-point k-mesh for the density of states): 15 s on 16 vCPUs (Intel Xeon).", "r²SCAN+SOC single point with density of states (20 atoms, 81 k-points, 648-point k-mesh for the density of states): 1.7 min on 16 vCPUs (Intel Xeon).", "Together these used 2.9 vCPU-hours."]}}